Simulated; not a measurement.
{"formula": "Mn2Al3", "space_group": "P4_132", "property": "dilute substitutional solute", "of": {"solute": "Ta"}, "method": {"name": "r²SCAN supercell, relaxed in a fixed cell and corrected for its strain", "program": "dft", "known_error": "In pure non-magnetic metals, plain r²SCAN missed 22 measured heats of solution by 0.13 eV on average and up to 0.5, 32 changes of volume by 0.6 Å³ and up to 3.8, with transition metals' the worst, and 18 bindings with a vacancy by 0.07 eV and up to 0.2, and all three heats at saturation were 0.3 to 0.7 eV too high; no compound was checked; no magnet was checked in this functional."}, "notes": ["One atom of Ta took the place of one of Al or Mn in an antiferromagnetic supercell of 80 atoms that repeats every 11.3 Å, and the atoms were relaxed in the fixed cell. Each of six unlike sites was calculated.", "The remaining notes are on the crystal's structure and ground state.", "r²SCAN can give a metal moments that are too large, or that the real one lacks, and can choose the wrong order."], "caution": "The crystal's structure or ground state is in some doubt; see the notes after the results.", "values": {"replaces": "Al", "heat_of_solution_from_its_element_eV": -0.07, "chemical_potential_of_the_replaced_atom_for_that_heat_from_its_element_eV": -0.16, "heat_of_solution_at_saturation_eV": 0.93, "change_of_volume_Å3_per_solute_atom": 4.7}, "structure": {"cell": {"a": 6.538}, "sites": [["Mn", "8c", 0.0638, 0.0638, 0.0638], ["Al", "12d", 0.125, 0.2011, 0.4511]], "relaxed_in": "r²SCAN", "starting_structure": "a calculated one from the Materials Project"}, "ground_state": {"method": "r²SCAN", "program": "dft", "energy_above_hull_meV_per_atom": 92, "magnetic_order": "antiferromagnetic"}, "notes_on_the_results": {"notes": ["Its heat of solution on Al is −0.07 eV, counted from bcc Ta (space group Im-3m), so dissolving it gives off heat. By these energies the host lies above a mixture of other phases, and so can't grow in equilibrium. The conditions that those would set stand in for its growth, with a chemical potential, counted from the element at 0 K, of −0.16 eV for Al. The heat would be −0.01 eV on Al, 0.05 eV on Mn, 0.06 eV on Al, 0.06 eV on Mn and 0.32 eV on Al. At saturation the heat on Al is 0.93 eV, with chemical potentials, counted from the elements at 0 K, of −1.00 eV for Ta and −0.16 eV for Al, in equilibrium with solid Mn₃Al₅ from Alexandria, solid MnAl from the Materials Project and solid TaAl₃ from the Materials Project. That heat depends on how stable solid Mn₃Al₅ really is, for which only a predicted structure was used. The higher the heat at saturation, the less dissolves. The host lies 92 meV per atom above its competing phases of other formulas, and is taken as level with them for the chemical potentials, which is a convention: setting them by the host and some of those phases could move a heat by many times that much.", "With the Ta on Al, relaxing moves the nearest atoms: 6 Mn by 0.04 Å outwards on average; 6 Al by under 0.01 Å on average. The Ta ends 0.10 Å off the site, and as nearest neighbours has 6 Mn at 2.63 to 2.89 Å and 6 Al at 2.72 to 2.80 Å. By the cell's stress and the host's bulk modulus, each atom of Ta would swell the crystal by 4.7 Å³, or 33% of a mean atom's volume. The Ta itself has next to no moment. The cell has a net moment of 0.30 μB.", "On Al the Ta would change the volume by +5.2 Å³, and has 6 Mn at 2.64 to 2.84 Å and 6 Al at 2.73 to 2.78 Å. On Mn it would change the volume by +11.0 Å³, and has 3 Mn at 2.54 Å and 9 Al at 2.73 to 2.82 Å. On Al it would change the volume by +4.4 Å³, and has 6 Mn at 2.70 to 2.83 Å and 6 Al at 2.73 to 2.78 Å. On Mn it would change the volume by +10.3 Å³, and has 3 Mn at 2.54 Å and 9 Al at 2.71 to 2.82 Å.", "No site between the atoms was calculated. Each cell was relaxed again after the Ta had been pushed 0.3 Å off its place, so that no symmetry could hold it. That gained no more than 0.02 eV. A lower form may still have been missed. Zero-point motion and the entropy of vibrations are left out.", "The remaining notes are on the crystal's structure and ground state.", "In its magnetic order, a distortion strains the crystal by up to 0.9% and shifts atoms by up to 0.04 Å, which is averaged out in the structure that is given."]}, "run_times": {"this_property": ["Choice of a supercell: 1 s on 16 vCPUs (Intel Xeon).", "r²SCAN single point (40 atoms, 250 k-points, spin-polarised): 69 s on 16 vCPUs (AMD EPYC).", "r²SCAN single point, 20 runs (spin-polarised): from 49 s (40 atoms, 250 k-points) to 8.2 min (80 atoms, 5×5×5 k-mesh) on 16 vCPUs (AMD EPYC), summing to 60 min.", "r²SCAN relaxation in a fixed cell, 18 runs (80 atoms, 16 k-points, spin-polarised): from 87 s (4 steps) to 2.5 min (7 steps) on 16 vCPUs (AMD EPYC), summing to 39 min.", "Together these used 27 vCPU-hours.", "Its runs, timed or not, include those on the perfect crystal, but not any shared ones behind its elements' energies and its competing phases."]}}